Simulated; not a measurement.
{"formula": "MgWO4", "space_group": "P2/c", "property": "the elastic constants, and the bulk, shear and Young's moduli", "method": {"name": "small strains, starting from the crystal as relaxed in vdW-DF2", "program": "VASP 6.6.1", "run_in": "vdW-DF2", "as_run": ["VASP strained the relaxed crystal, in vdW-DF2."], "in_general": "The cell is strained slightly along each independent direction, its atoms are relaxed, and the elastic constants are read from the stresses, in the ground state's own method and magnetic order. The moduli are Hill's means for a dense polycrystal at 0 K. They say how a perfect crystal gives at first, and nothing of when it yields or breaks. Our DFT code, VASP or ABINIT gives the forces and stresses, and our own scripts fit the constants to them. Outside our DFT code they also relax the atoms, and they correct VASP's stress for its cutoff."}, "notes": ["VASP strained the relaxed crystal, in vdW-DF2."], "structure": {"cell": {"a": 4.76, "b": 5.826, "c": 5.04, "beta": 90.47}, "sites": [["Mg", "2e", 0, 0.1711, 0.25], ["W", "2f", 0.5, 0.6829, 0.25], ["O", "4g", 0.2424, 0.1237, 0.599], ["O", "4g", 0.2834, 0.3905, 0.0633]], "relaxed_in": "vdW-DF2", "starting_structure": "a measured one from the Crystallography Open Database"}, "values": {"bulk_modulus_in_GPa": 130, "shear_modulus_in_GPa": 55, "Young's_modulus_in_GPa": 145}, "notes_on_the_results": {"notes": ["Elastic constants in GPa (atoms relaxed under strains of about 1%, x along a and y in the plane of a and b): C₁₁ = 206, C₁₂ = 84.4, C₁₃ = 88.1, C₂₂ = 198, C₂₃ = 84.0, C₃₃ = 262, C₄₄ = 64.7, C₅₅ = 82.2, C₆₆ = 31.5, C₁₅ = 8.8, C₂₅ = −1.4, C₃₅ = 15.8, C₄₆ = −22.3.", "A polycrystal, by Hill's mean: bulk modulus 130 GPa, shear modulus 55.3 GPa, Young's modulus 145 GPa, Poisson's ratio 0.31."]}, "run_times": {"this_calculation": ["The learned potential PET-OMat, finite-difference Hessian to precondition DFT's relaxation, 9 runs (12 atoms): 9 to 13 s each on 4 vCPUs (Intel Xeon), summing to 1.7 min.", "VASP, vdW-DF2 relaxation in a fixed cell for the elastic constants, 9 runs (12 atoms, 150 k-points): from 3.7 min (2 steps) to 9.8 min (5 steps) on 16 vCPUs, summing to 54 min.", "Together these used 15 vCPU-hours."]}}